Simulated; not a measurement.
{"formula": "La2Fe3B5", "space_group": "C2", "property": "electric field gradients and quadrupole couplings", "method": {"name": "r²SCAN", "program": "dft", "known_error": "In our tests on 74 crystals, none a known magnet or with a U, 83 quadrupole couplings lay typically 10% from the measured ones, but small ones can be far off, and in four salts with nearly degenerate d orbitals Fe's Mössbauer splittings were mostly 1.6 to 3 times too large."}, "notes": ["The gradients are for atoms at rest. Vzz is the tensor's principal value of largest size. A coupling is the size of eQVzz/h, for the isotope's tabulated quadrupole moment Q (Stone, IAEA, INDC(NDS)-0833, 2021). A site's number counts its element's sites in the structure's order.", "The remaining notes are on the crystal's structure and ground state.", "r²SCAN puts the magnetic metals Cr, Fe and Co too low in energy beside many of their compounds, so one that has been made can seem unstable, most of all where that element is among its competing phases.", "r²SCAN can give a metal moments that are too large, or that the real one lacks, and can choose the wrong order."], "caution": "Some of these results are doubtful; see the notes after them.", "values": {"sites": {"La": {"Vzz_1e21_V_per_m2": -20.4, "asymmetry": 0.34, "isotope": "139La", "quadrupole_coupling_size_MHz": 102, "highest_NQR_line_MHz": 21.5}, "Fe1": {"Vzz_1e21_V_per_m2": 5.75, "asymmetry": 0.77}, "Fe2": {"Vzz_1e21_V_per_m2": -1.35, "asymmetry": 0.87}, "B1": {"Vzz_1e21_V_per_m2": -1.44, "asymmetry": 0.06, "Vzz_axis": "towards a neighbouring Fe", "isotope": "11B", "quadrupole_coupling_size_MHz": 1.42, "highest_NQR_line_MHz": 0.709}, "B2": {"Vzz_1e21_V_per_m2": 1.53, "asymmetry": 0.48, "Vzz_axis": "at 79° to its shortest bond (to B)", "isotope": "11B", "quadrupole_coupling_size_MHz": 1.5, "highest_NQR_line_MHz": 0.778}, "B3": {"Vzz_1e21_V_per_m2": 1.22, "asymmetry": 0.47, "Vzz_axis": "at 87° to its shortest bond (to B)", "isotope": "11B", "quadrupole_coupling_size_MHz": 1.2, "highest_NQR_line_MHz": 0.62}}}, "structure": {"cell": {"a": 10.584, "b": 3.877, "c": 7.754, "beta": 124.93}, "sites": [["La", "4c", 0.1734, 0, 0.7632], ["Fe", "2a", 0, 0.8012, 0], ["Fe", "4c", 0.1359, 0.5126, 0.4135], ["B", "2b", 0, 0.5089, 0.5], ["B", "4c", 0.0274, 0.2918, 0.1234], ["B", "4c", 0.1402, 0.0034, 0.3226]], "relaxed_in": "r²SCAN", "starting_structure": "a guess, made by putting other elements into a structure that a learned potential had relaxed, and scaling its cell"}, "ground_state": {"method": "r²SCAN", "program": "dft", "energy_above_hull_meV_per_atom": 112, "magnetic_order": "antiferromagnetic"}, "notes_on_the_results": {"notes": ["By Löwdin's projections, B1's p orbital along the axis of Vzz holds 0.91 electrons, and the two across it 0.78 each on average; B2's p orbital along the axis of Vzz holds 0.80 electrons, and the two across it 0.95 each on average; B3's p orbital along the axis of Vzz holds 0.77 electrons, and the two across it 0.93 each on average. These counts move charge from anions to cations, so they compare only between sites with like neighbours, and to about 0.03 electron. In our tests an imbalance of under 0.2 electron followed the gradient poorly.", "At La, Fe1 and Fe2, a coarser mesh of k-points may change the gradient by up to a quarter, or by 0.04 × 10²¹ V/m² where it is small.", "The gradients are those of the magnetic state, whose order, uneven filling of the orbitals or slight distortion can give a site a gradient or an asymmetry that the structure's symmetry forbids. Where it makes a site's atoms differ, the largest is given. Vzz runs from +1.45 to +1.53 at B2 and from −1.35 to +1.30 at Fe2. An NQR line leaves out the hyperfine field of that order, which would split it.", "Where the asymmetry is near 1, Vzz's sign and axis say little."]}, "run_times": {"this_property": ["r²SCAN single point with electric field gradients, 2 runs (20 atoms, spin-polarised): 4.8 min (384 k-points) and 5.5 min (768 k-points) on 16 vCPUs (AMD EPYC).", "r²SCAN single point (20 atoms, 384 k-points, spin-polarised): 6.0 min on 16 vCPUs (AMD EPYC).", "Together these used 4.4 vCPU-hours."]}}